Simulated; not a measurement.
{"formula": "Hf2ZnAl5", "space_group": "Pbam", "property": "relaxed structure and formation energy", "method": {"name": "r²SCAN", "program": "dft", "known_error": "On alloys and other crystals with few anions or none in our tests, it missed measured formation enthalpies by 0.05 eV per atom and volumes by 1.5% on average. Its competing phases and elements may have used any of our builds. Put on one zero, their energies agreed within 0.13 meV per atom in nine of ten, but about one magnetic run in fifty ended in another state."}, "notes": ["A learned potential took the relaxation's first steps, and DFT finished it. No distortion of lower symmetry was looked for, except any that an order of spins or orbitals brings, so the crystal may be unstable against one.", "The values with spin–orbit coupling rest on a further run, with no atom moved. All the others leave it out.", "The hull is built from a list of measured and predicted phases of these elements, in the same method. Most of those were relaxed by a learned potential and then loosely by DFT, which in a few left the potential's cell as it was.", "In our tests the cohesive energies of 22 transition metals missed by 0.4 eV per atom on average, and a compound carries its elements' errors in proportion.", "The states at the Fermi level are averaged over about 0.1 eV.", "A label such as Al1 counts that element's sites, in the structure's order.", "The formation energy is relative to hcp Hf, hcp Zn and fcc Al.", "Our list of phases has no other structure of this formula, so none was compared."], "structure": {"cell": {"a": 5.713, "b": 11.412, "c": 4.055}, "sites": [["Hf", "4g", 0.2452, 0.373, 0], ["Zn", "2b", 0, 0, 0.5], ["Al", "2d", 0, 0.5, 0.5], ["Al", "4g", 0.2447, 0.1228, 0], ["Al", "4h", 0.0022, 0.7519, 0.5]], "relaxed_in": "r²SCAN", "before_relaxation": {"source": "a calculated one from the Alexandria database", "space_group": "Pbam", "cell": {"a": 5.773, "b": 11.523, "c": 4.069}, "sites": [["Hf", "4g", 0.2448, 0.373, 0], ["Zn", "2b", 0, 0, 0.5], ["Al", "2d", 0, 0.5, 0.5], ["Al", "4g", 0.2449, 0.1229, 0], ["Al", "4h", 0.0021, 0.7517, 0.5]]}}, "values": {"formation_energy_eV_per_atom": -0.422, "energy_above_hull_meV_per_atom": 9, "cohesive_energy_eV_per_atom": 4.44, "band_gap_eV": 0.0, "states_at_fermi_level_per_eV_per_atom": 0.28, "unenhanced_sommerfeld_coefficient_mJ_per_K2_per_mol_of_atoms": 0.66, "density_g_per_cm3": 7.0, "volume_Å3_per_atom": 16.52, "magnetic_order": "none", "formation_energy_with_spin_orbit_eV_per_atom": -0.422, "band_gap_with_spin_orbit_eV": 0.0, "states_at_fermi_level_with_spin_orbit_per_eV_per_atom": 0.28, "dimensions_of_bonding": 3, "is_polar": false, "nearest_neighbours_Å": {"Zn–Al": 2.83, "Hf–Al": 2.85}, "neighbours": {"Hf": "10 Al (6 at 2.85 and 4 at 2.86 Å) and 2 Zn at 2.89 Å [cuboctahedron]", "Zn": "8 Al (6 at 2.83 and 2 at 2.86 Å) and 4 Hf at 2.89 Å [cuboctahedron]", "Al1": "2 Zn at 2.86 Å, 4 Hf at 2.86 Å and 6 Al (4 at 2.86 and 2 at 2.87 Å) [cuboctahedron]", "Al2": "2 Zn at 2.83 Å, 4 Hf (2 at 2.85 and 2 at 2.86 Å) and 6 Al (2 at 2.85, 2 at 2.86 and 2 at 2.89 Å) [cuboctahedron]", "Al3": "1 Zn at 2.83 Å, 4 Hf at 2.85 Å and 7 Al at 2.85 to 2.89 Å [cuboctahedron]"}, "lowest_mixture_of_other_formulas": [{"formula": "HfAl3", "space_group": "I4/mmm", "share_of_atoms": 0.5, "formation_energy_eV_per_atom": -0.439, "structure_is_from": "the Materials Project"}, {"formula": "HfZnAl2", "space_group": "P4/mmm", "share_of_atoms": 0.5, "formation_energy_eV_per_atom": -0.424, "structure_is_from": "the Materials Project"}], "energy_above_that_mixture_meV_per_atom": 9}, "notes_on_the_results": {"notes": ["The relaxed crystal is itself among the listed phases, one from Alexandria.", "No lower state came from starting with parallel or opposed spins.", "Its electrons could fill whole bands, but these overlap the next by at least 1.89 eV."]}, "run_times": {"relaxation_and_ground_state": ["The learned potential PET-MAD, first guess at the structure, which DFT may not use (16 atoms): 12 s on 4 vCPUs (AMD EPYC).", "r²SCAN single point, 3 runs (16 atoms): from 15 s (150 k-points, light settings) to 22 s (32 k-points, spin-polarised) on 4 vCPUs (AMD EPYC), summing to 54 s.", "r²SCAN single point, 9 runs: from 10 s (16 atoms, 150 k-points, spin-polarised, light settings) to 18 s (32 atoms, 72 k-points, spin-polarised, light settings) on 16 vCPUs, summing to 1.9 min.", "r²SCAN relaxation (16 atoms, 140 k-points, 5 steps): 14 s on 16 vCPUs (AMD EPYC).", "r²SCAN single point with band energies (16 atoms, 180 k-points, bands at 170 k-points): 14 s on 16 vCPUs (AMD EPYC).", "r²SCAN single point with density of states (16 atoms, 72 k-points, 576-point k-mesh for the density of states): 11 s on 16 vCPUs (AMD EPYC).", "r²SCAN+SOC single point with density of states (16 atoms, 72 k-points, 576-point k-mesh for the density of states): 51 s on 16 vCPUs (AMD EPYC).", "Together these used 59 vCPU-minutes."]}}